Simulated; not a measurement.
{"property": "hyperfine couplings of a paramagnetic defect, as ESR and ENDOR would see them", "host": "β-Si₃N₄", "formula": "Si3N4", "defect": "Hf on a site of Si", "symbol": "Hf_Si", "charge": -1, "spin_S": "1/2", "method": "Every coupling is calculated by DFT, and not measured, in the plane-wave PAW program VASP 6.6.1 (a patched build), with the tensors as in Szász, Hornos, Marsman and Gali (Phys. Rev. B 88, 075202). Each is under its method's name: the screened hybrid HSE06; DD-PBE0, an unscreened hybrid with a share of 1/ε∞ = 0.248 of exact exchange (with ε∞ from r²SCAN in our DFT code); the meta-GGA r²SCAN; or the GGA PBEsol. With less exact exchange a trapped carrier tends to spread further. The cell has 168 sites, on r²SCAN's lattice from our DFT code, with the Γ point alone, a cutoff of 400 eV and the PAW files Hf_sv, N and Si_GW. The starting structure and the spin came from an earlier search over sites, shapes and spins, in r²SCAN and HSE06 in our DFT code. HSE06 relaxed it at that spin, aiming at forces under 0.05 eV/Å. Each method was then made self-consistent at that one structure and spin, from HSE06's orbitals. The contact term includes VASP's perturbative term for the core's polarisation at N, which VASP finds with a GGA's potential in every method. It leaves out the frozen core's polarisation at Hf and Si. No quadrupole coupling is given for Hf, as the field gradient there depends too much on the PAW file or on spin–orbit coupling. The calculation is scalar-relativistic, with no spin–orbit coupling, and so has no g shift and no orbital term. It has no vibrations either. Nuclear spins, moments and abundances are from EasySpin's table, after Stone (IAEA INDC(NDS)-0658 and 0650).", "lab_check": "Couplings of a host's own d metal, or of a guest like it, with spin in its d shell are hardly checked, and may be as poor as those of other transition metals. For transition-metal guests' own nuclei, the method missed its check against 28 measured couplings: HSE06's median error in a coupling's size was 39%, with 8 within 30%. DD-PBE0's was 39%, r²SCAN's 51% and PBEsol's 48%. Even the 16 d³ and d⁵ ions of V to Fe, which have little orbital moment, were all too small in size in HSE06, by 30 to 57%. The 5 d⁷ and d⁸ ions of Co, Ni and Cu, whose orbital term is left out, were all too large, by 15 to 216%. For nuclei other than transition-metal guests' own, the method passed its check against 73 measured couplings of 45 centres: HSE06's median error in a coupling's size was 7%, with 65 within 30%. DD-PBE0's was 7%, r²SCAN's 10% and PBEsol's 19%. HSE06's median error in 16 measured quadrupole couplings' sizes was 8%, and 58 of 71 centres had the point group of their source's model. Signs weren't checked, and many of the measured values were read from abstracts or from others' tables. Another 8 measured centres have no finished calculation.", "known_error": "In tests in HSE06 on a few centres, the largest coupling of the atom with the most spin changed by up to 7% in a cell twice as large (5 centres, in SiC, AlN, Si₃N₄ and HfO₂), by up to 3% with a higher cutoff and finer grids (9 centres), and by under 1% when relaxed further (10). In the first two of those tests, weaker couplings changed by up to 11% and 6%. All of those were at the Γ point. For five more centres in smaller cells of InGaZnO₄, In₂O₃ and ZnO, three of them at a mean-value point, the higher cutoff and finer grids changed none by over 4%. In narrower gaps the spin reaches further, and the errors are larger: for Se⁺ in Si, in PBEsol, 512 sites on a mesh changed the nearest Si's coupling by about 20%, and a weaker one by over a factor of two. Each PAW file was tested on a few small radicals or free ions, against all-electron X2C in PySCF in the same functional, with the coupling's operator by our own code. Each isotope below has VASP's error in a for the worst test with s-like spin, and for the worst with pure p or d spin, whose a comes from polarisation alone, where there was such a test. Those errors are percentages of the all-electron HSE06 value, and a positive one lies on the side away from zero. With p or d spin, much of r²SCAN's and PBEsol's difference from HSE06 in a is this error in the core's treatment, so b and the atoms' spins compare the functionals more fairly. The field gradients weren't tested in that way. Quadrupole couplings of B, Zn, Ga, Ge and In may be somewhat off. Searching 61 defects again, with three times the random moves, found a lower state at 7 of their 183 stable charges (4%).", "definitions": "Couplings are for H = S·A·I, with the state's whole spin S, and include the sign of the isotope's magnetic moment. The isotropic part a is the contact term. The axial part b is half of the dipolar principal value of largest size, so an axial tensor has a + 2b along its axis and a − b across it. At g = 2, 28.0 MHz splits a line by 1 mT. Vzz is the electric field gradient's principal value of largest size, and η is |Vxx − Vyy|/|Vzz|. In the methods other than HSE06, b and Vzz are from the principal values whose axes lie nearest to HSE06's. An atom's spin is the net spin, in electrons, of all the space that is nearer to it than to any other atom, so a vacancy's is shared among its neighbours. The parts by angular momentum are those within its PAW sphere, which misses much of a diffuse orbital and can take in some of a neighbour's. Places are in Å from the defect's middle. They and the axes are in the Cartesian frame of the primitive cell below. A small v is a vacancy.", "notes": ["Spin lies in the d shell of Hf. Except in high-spin d⁵ and octahedral d³, the missing orbital term can change its couplings by up to a factor of three, or even their sign."], "structure_in_HSE06": {"in_words": "One Hf lies 0.30 Å from a 4-fold site of Si, with 5 N at 2.00 to 2.72 Å.", "atoms_as_element_x_y_z_spin": ["Hf 0.00 0.00 0.00 0.38", "N -0.62 -0.61 1.80 0.05", "N -0.62 -0.61 -1.80 0.05", "N 0.54 1.94 0.00 0.02", "N 1.92 -0.81 0.00 0.02"]}, "spin_on_all_atoms_by_element": {"HSE06": {"Hf": 0.38, "N": 0.3, "Si": 0.32}, "DD-PBE0": {"Hf": 0.38, "N": 0.3, "Si": 0.32}, "r²SCAN": {"Hf": 0.37, "N": 0.31, "Si": 0.33}, "PBEsol": {"Hf": 0.34, "N": 0.32, "Si": 0.34}}, "isotopes": {"¹⁷⁷Hf": {"I": "7/2", "γ/2π_MHz/T": 1.728, "Q_barn": 3.37, "natural_abundance_percent": 18.6, "tests_on_radicals": {"with pure d spin": "none", "with s-like spin": {"all_electron_a_in_HSE06_MHz": 511, "VASP's_error_percent": {"HSE06": 10, "r²SCAN": 10, "PBEsol": 12}}, "VASP's_error_in_b_in_HSE06_percent": -7}}, "²⁹Si": {"I": "1/2", "γ/2π_MHz/T": -8.465, "natural_abundance_percent": 4.6832, "tests_on_radicals": {"with s-like spin": {"all_electron_a_in_HSE06_MHz": -416, "VASP's_error_percent": {"HSE06": 1, "r²SCAN": -5, "PBEsol": 2}}, "with pure p spin": {"all_electron_a_in_HSE06_MHz": -145, "VASP's_error_percent": {"HSE06": 3, "r²SCAN": -15, "PBEsol": 8}}, "VASP's_error_in_b_in_HSE06_percent": -1}}, "¹⁴N": {"I": "1", "γ/2π_MHz/T": 3.078, "Q_barn": 0.02044, "natural_abundance_percent": 99.632, "tests_on_radicals": {"with s-like spin": {"all_electron_a_in_HSE06_MHz": 127, "VASP's_error_percent": {"HSE06": 2, "r²SCAN": 13, "PBEsol": 5}}, "with pure p spin": {"all_electron_a_in_HSE06_MHz": 26.2, "VASP's_error_percent": {"HSE06": 6, "r²SCAN": 67, "PBEsol": 22}}, "VASP's_error_in_b_in_HSE06_percent": 3}}}, "about_the_shells": "No symmetry was imposed on the runs. The approximate point group has those of the crystal's operations that keep the nearby atoms within 0.07 Å (0.2 Å in a flexible network, if its bonds match), and the main spins and their couplings within 15%, in HSE06 or on a mesh if one was run. Spins and tensors are averaged over it, since the supercell and its k-point often have less symmetry than the defect. Where they split like nuclei by more than that, the group found is too low. A shell is the nuclei of one element that lie about as far from the defect's middle and whose principal values match within about 5% of the largest, by symmetry or by chance. Its values are their mean, and its place, neighbours and axis are those of one of them. Only the defect's own atoms, those with the most spin and the most strongly coupled are given, and none that lies nearly as close to the defect's image in the next cell. The values are for one frozen structure, whose spin can be gathered on fewer atoms than ESR finds. A real centre that hops or tunnels between like distortions shows their average, and one on another of the host's sites may differ.", "approximate_point_group": "Cs", "shells": [{"nucleus": "¹⁷⁷Hf", "count": 1, "role": "the defect's own and the one with the most spin in HSE06", "place_Å": "0.00 0.00 0.00", "neighbours": "5 N at 2.00 to 2.72 Å", "spin_on_each_atom": {"HSE06": 0.38, "DD-PBE0": 0.379, "r²SCAN": 0.367, "PBEsol": 0.34}, "spin_in_its_sphere_in_HSE06": {"s": 0.003, "p": 0.007, "d": 0.298}, "isotropic_a_MHz": {"HSE06": 34.0, "DD-PBE0": 35.2, "r²SCAN": 35.9}, "axial_b_MHz": {"HSE06": 14.9, "DD-PBE0": 15.1, "r²SCAN": 13.2, "PBEsol": 14.5}, "principal_values_in_HSE06_MHz": [63.7, 20.4, 17.7], "axis_of_b_in_HSE06": "0.87 0.50 0.00"}, {"nucleus": "²⁹Si", "count": 1, "place_Å": "-1.71 -4.27 0.00", "from_the_nearest_atom_with_the_most_spin_Å": 4.6, "neighbours": "4 N at 1.72 to 1.74 Å", "spin_on_each_atom": {"HSE06": 0.02, "DD-PBE0": 0.02, "r²SCAN": 0.021, "PBEsol": 0.021}, "spin_in_its_sphere_in_HSE06": {"s": 0.007, "p": 0.01, "d": 0.002}, "isotropic_a_MHz": {"HSE06": -65.4, "DD-PBE0": -65.4, "r²SCAN": -72.9, "PBEsol": -73.8}, "axial_b_MHz": {"HSE06": -3.74, "DD-PBE0": -3.76, "r²SCAN": -4.0, "PBEsol": -3.66}, "principal_values_in_HSE06_MHz": [-72.9, -61.8, -61.6], "axis_of_b_in_HSE06": "-0.32 0.95 0.00"}, {"nucleus": "²⁹Si", "count": 2, "place_Å": "0.31 -0.06 3.04", "from_the_nearest_atom_with_the_most_spin_Å": 3.06, "neighbours": "4 N at 1.65 to 1.75 Å", "spin_on_each_atom": {"HSE06": 0.015, "DD-PBE0": 0.015, "r²SCAN": 0.015, "PBEsol": 0.015}, "spin_in_its_sphere_in_HSE06": {"s": 0.007, "p": 0.008, "d": 0.001}, "isotropic_a_MHz": {"HSE06": -63.8, "DD-PBE0": -63.8, "r²SCAN": -66.4, "PBEsol": -66.7}, "axial_b_MHz": {"HSE06": -3.11, "DD-PBE0": -3.12, "r²SCAN": -3.16, "PBEsol": -2.99}, "principal_values_in_HSE06_MHz": [-70.0, -60.8, -60.6], "axis_of_b_in_HSE06": "0.46 0.46 0.76"}, {"nucleus": "¹⁴N", "count": 1, "place_Å": "-1.90 -2.56 0.00", "from_the_nearest_atom_with_the_most_spin_Å": 3.19, "neighbours": "3 Si at 1.72 to 1.76 Å", "spin_on_each_atom": {"HSE06": 0.064, "DD-PBE0": 0.064, "r²SCAN": 0.066, "PBEsol": 0.061}, "spin_in_its_sphere_in_HSE06": {"s": 0.01, "p": 0.02}, "isotropic_a_MHz": {"HSE06": 34.1, "DD-PBE0": 34.3, "r²SCAN": 37.5, "PBEsol": 32.2}, "core's_part_of_a_in_HSE06_MHz": -0.95, "axial_b_MHz": {"HSE06": 1.8, "DD-PBE0": 1.8, "r²SCAN": 1.92, "PBEsol": 1.72}, "principal_values_in_HSE06_MHz": [37.7, 32.4, 32.2], "axis_of_b_in_HSE06": "0.44 0.90 0.00", "quadrupole_coupling_eQVzz/h_MHz": {"HSE06": -2.06, "DD-PBE0": -2.07, "r²SCAN": -1.99, "PBEsol": -1.91}, "η_in_HSE06": 0.24}, {"nucleus": "²⁹Si", "count": 1, "place_Å": "-0.88 2.82 -0.01", "from_the_nearest_atom_with_the_most_spin_Å": 2.95, "neighbours": "4 N at 1.67 to 1.77 Å", "spin_on_each_atom": {"HSE06": 0.011, "DD-PBE0": 0.011, "r²SCAN": 0.011, "PBEsol": 0.014}, "spin_in_its_sphere_in_HSE06": {"s": 0.002, "p": 0.001, "d": 0.004}, "isotropic_a_MHz": {"HSE06": -17.4, "DD-PBE0": -17.2, "r²SCAN": -17.9, "PBEsol": -22.4}, "axial_b_MHz": {"HSE06": -0.71, "DD-PBE0": -0.71, "r²SCAN": -0.77, "PBEsol": -0.94}, "principal_values_in_HSE06_MHz": [-18.8, -16.9, -16.4], "axis_of_b_in_HSE06": "0.80 0.60 0.00"}, {"nucleus": "²⁹Si", "count": 1, "place_Å": "2.14 2.43 0.00", "from_the_nearest_atom_with_the_most_spin_Å": 3.24, "neighbours": "4 N at 1.67 to 1.74 Å", "spin_on_each_atom": {"HSE06": 0.003, "DD-PBE0": 0.003, "r²SCAN": 0.003, "PBEsol": 0.004}, "spin_in_its_sphere_in_HSE06": {"s": 0.001, "p": 0.002}, "isotropic_a_MHz": {"HSE06": -13.8, "DD-PBE0": -13.7, "r²SCAN": -13.5, "PBEsol": -14.0}, "axial_b_MHz": {"HSE06": -1.02, "DD-PBE0": -1.02, "r²SCAN": -1.01, "PBEsol": -1.18}, "principal_values_in_HSE06_MHz": [-15.8, -12.8, -12.7], "axis_of_b_in_HSE06": "0.89 0.46 0.00"}, {"nucleus": "²⁹Si", "count": 2, "place_Å": "-1.96 -1.57 1.45", "from_the_nearest_atom_with_the_most_spin_Å": 2.9, "neighbours": "4 N at 1.68 to 1.78 Å", "spin_on_each_atom": {"HSE06": 0.108, "DD-PBE0": 0.108, "r²SCAN": 0.108, "PBEsol": 0.104}, "spin_in_its_sphere_in_HSE06": {"p": 0.015, "d": 0.019}, "isotropic_a_MHz": {"HSE06": 1.44, "DD-PBE0": 1.6, "r²SCAN": -0.02, "PBEsol": -4.67}, "axial_b_MHz": {"HSE06": -6.45, "DD-PBE0": -6.45, "r²SCAN": -6.66, "PBEsol": -6.87}, "principal_values_in_HSE06_MHz": [-11.5, 8.07, 7.7], "axis_of_b_in_HSE06": "-0.08 -0.53 0.84"}, {"nucleus": "¹⁴N", "count": 2, "place_Å": "-0.62 -0.61 1.80", "from_the_nearest_atom_with_the_most_spin_Å": 2.0, "neighbours": "2 Si at 1.65 to 1.68 Å and 1 Hf at 2.00 Å", "spin_on_each_atom": {"HSE06": 0.045, "DD-PBE0": 0.045, "r²SCAN": 0.046, "PBEsol": 0.044}, "spin_in_its_sphere_in_HSE06": {"s": 0.002, "p": 0.005}, "isotropic_a_MHz": {"HSE06": 6.0, "DD-PBE0": 6.05, "r²SCAN": 8.64, "PBEsol": 6.09}, "core's_part_of_a_in_HSE06_MHz": -0.3, "axial_b_MHz": {"HSE06": 1.23, "DD-PBE0": 1.23, "r²SCAN": 1.24, "PBEsol": 1.1}, "principal_values_in_HSE06_MHz": [8.45, 5.0, 4.54], "axis_of_b_in_HSE06": "0.85 0.22 0.48", "quadrupole_coupling_eQVzz/h_MHz": {"HSE06": 1.36, "DD-PBE0": 1.37, "r²SCAN": 1.33, "PBEsol": 1.27}, "η_in_HSE06": 0.68}], "agreement_between_methods": {"about": "Each is against HSE06. The overlap is 1 − Σ|s − s′|/Σ(|s| + |s′|) over all atoms, and is 1 where their spins are the same. The counts and the mean are over the shells above that have a principal value of 5 MHz or more in HSE06, and the mean is of the changes' sizes, in the principal value whose axis lies nearest to that of HSE06's largest. DD-PBE0 has nearly HSE06's share of exact exchange in this host, so their agreement is little test.", "DD-PBE0": {"overlap_of_the_atoms'_spins": 1.0, "shells_with_the_same_sign_of_a": "8 of 8", "same_strongest_shell": true, "mean_change_in_the_largest_principal_value_percent": 1}, "r²SCAN": {"overlap_of_the_atoms'_spins": 0.98, "shells_with_the_same_sign_of_a": "7 of 8", "same_strongest_shell": true, "mean_change_in_the_largest_principal_value_percent": 10}, "PBEsol": {"overlap_of_the_atoms'_spins": 0.95, "shells_with_the_same_sign_of_a": "7 of 8", "same_strongest_shell": true, "mean_change_in_the_largest_principal_value_percent": 15}}, "host_crystal": {"space_group": "P6_3/m", "primitive_cell_Å": ["0.0000 0.0000 -2.9061", "3.8027 -6.5865 0.0000", "-7.6055 0.0000 0.0000"], "supercell_matrix": [[0, 2, 1], [0, 1, -1], [-4, -1, 0]], "nearest_image_Å": 13.2}, "run_times": ["a rough start in PBEsol or PBEsol+U, an HSE06 relaxation, and the couplings in HSE06 and then in the three other methods, in VASP (168 atoms): 4,798 s on 16 vCPUs (AMD EPYC)."]}